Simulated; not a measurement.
{"formula": "FePt4Zn3", "space_group": "Pmma", "property": "orbital make-up of the electronic states", "method": {"name": "r²SCAN, with Löwdin's projections of the states", "program": "our DFT code", "known_error": "In our tests on 61 crystals, our DFT code and VASP agreed within 0.05 eV on a centre and 1 point on a share nine times in ten, but another choice of orbitals often changes a share by 10 to 60% of itself, and typically moves a centre by 0.1 eV, or by 0.3 for an early metal's d and 0.7 for a metal's p."}, "notes": ["Our DFT code projects the states on free atoms' orbitals, made orthogonal by Löwdin's method, and our own script averages over energy, so counts and shares are approximate.", "A shell's centre is the mean energy of the middle 80% of its filled states, over all its element's atoms, and its marks are the means around their 10% and 90% points. Its count includes its share of the bonds, so a formally empty shell has one too.", "In our tests against measurement (in arXiv:1505.05245 and arXiv:2007.11150), r²SCAN put the d states of Zn and Cd 1.6 to 3.2 eV too high.", "Energies are from the Fermi level, and states are counted down to −12 eV, or −17 for Zn 3d. A shell may have gaps between its marks, so its centre is a mean and needn't be a level. Weight in a distant band can pull a mark far out, and the centre too.", "Densities of states are of both spins, and are converged to about 5%, except beside narrow peaks and in dips. Those at the Fermi level are averaged over about 0.1 eV, so beside a steep edge they take in its tail.", "The rest of the states lies in shells that aren't named, such as most elements' outer s, or in no orbital, as between the atoms. Most metals' empty p shells aren't projected on, so their neighbours' counts and shares take in part of that weight.", "These states are calculated without spin–orbit coupling, which would split Pt 5d.", "The remaining notes are on the crystal's structure and ground state.", "r²SCAN puts the magnetic metals Cr, Fe and Co too low in energy beside many of their compounds, so one that has been made can seem unstable, most of all where that element is among its competing phases.", "r²SCAN can give a metal moments that are too large, or that the real one lacks, and can choose the wrong order."], "structure": {"cell": {"a": 8.896, "b": 5.64, "c": 4.516}, "sites": [["Fe", "2a", 0, 0, 0], ["Pt", "4h", 0, 0.2492, 0.5], ["Pt", "4k", 0.25, 0.2493, 0.0879], ["Zn", "2b", 0, 0.5, 0], ["Zn", "2e", 0.25, 0, 0.5895], ["Zn", "2f", 0.25, 0.5, 0.5872]], "relaxed_in": "r²SCAN", "starting_structure": "a calculated one from the Alexandria database"}, "values": {"filled_shells": {"Fe 3d": {"electrons_per_atom": 6.4, "centre_eV": -3.9, "lower_mark_eV": -5.7, "upper_mark_eV": -1.2}, "Pt 5d": {"electrons_per_atom": 9.2, "centre_eV": -3.5, "lower_mark_eV": -6.1, "upper_mark_eV": -1.5}, "Zn 3d": {"electrons_per_atom": 10.0, "centre_eV": -7.44, "lower_mark_eV": -7.9, "upper_mark_eV": -6.2}}, "states_at_the_fermi_level_per_eV_per_atom": 0.32, "mean_states_per_eV_per_atom_in_ranges_from_the_fermi_level": {"−1.5 to 0 eV": 0.46, "−0.3 to 0 eV": 0.32, "0 to 0.3 eV": 0.31, "0 to 1.5 eV": 0.49}, "shares_at_the_fermi_level_percent": {"Pt 5d": 34, "Fe 3d": 27, "Zn 3d": 1, "the rest": 38}, "states_at_the_fermi_level_per_eV_per_atom_of_its_element": {"Fe 3d": 0.69, "Pt 5d": 0.22, "Zn 3d": 0.008}}, "ground_state": {"method": "r²SCAN", "program": "our DFT code", "energy_above_hull_meV_per_atom": 31, "magnetic_order": "ferromagnetic"}, "notes_on_the_results": {"notes": ["Within 1.5 eV of the Fermi level the density of states, per eV and atom and averaged over about 0.1 eV, is highest (0.88) at the lower end of that range. Within 1.5 eV of the Fermi level it is lowest (0.31) at +0.15 eV."]}, "run_times": {"this_property": ["Our DFT code, r²SCAN single point with density of states (16 atoms, 224 k-points, 1,440-point k-mesh for the density of states, spin-polarised): 1.9 min on 16 vCPUs (AMD EPYC)."]}}